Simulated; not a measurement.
{"formula": "Na5CeS4", "space_group": "Immm", "property": "orbital make-up of the electronic states", "method": {"name": "r²SCAN+rVV10, with Löwdin's projections of the states", "program": "our DFT code", "known_error": "In our tests on 61 crystals, our DFT code and VASP agreed within 0.05 eV on a centre and 1 point on a share nine times in ten, but another choice of orbitals often changes a share by 10 to 60% of itself, and typically moves a centre by 0.1 eV, or by 0.3 for an early metal's d and 0.7 for a metal's p."}, "notes": ["Our DFT code projects the states on free atoms' orbitals, made orthogonal by Löwdin's method, and our own script averages over energy, so counts and shares are approximate.", "A shell's centre is the mean energy of the middle 80% of its filled states, over all its element's atoms, and its marks are the means around their 10% and 90% points. Its count includes its share of the bonds, so a formally empty shell has one too.", "Energies are from the valence-band top, and states are counted down to −12 eV, or −17 for Ce 5d and S 3p. A shell may have gaps between its marks, so its centre is a mean and needn't be a level. Weight in a distant band can pull a mark far out, and the centre too.", "The shares of the highest filled and the lowest empty state are means over any states that are degenerate with them. Those within 0.3 eV can differ, since a flatter band nearby can outweigh that state.", "The rest of the states lies in shells that aren't named, such as most elements' outer s, or in no orbital, as between the atoms. Most metals' empty p shells aren't projected on, so their neighbours' counts and shares take in part of that weight.", "The d shell of Ce is wide enough to take in part of the neighbours' states, so its weight in the filled states can be too high.", "These states are calculated without spin–orbit coupling, which would split Ce 4f.", "The remaining notes are on the crystal's structure and ground state.", "r²SCAN leaves the 4f electron of trivalent Ce at the Fermi level, which can make an insulator a metal. A partly filled 4f shell has several states in r²SCAN, and a calculation can end in one that is up to 0.1 eV per atom above the lowest.", "r²SCAN+rVV10 can choose the wrong magnetic order, or give one to a crystal that really has none."], "caution": "The crystal's structure or ground state is in some doubt; see the notes after the results.", "structure": {"cell": {"a": 4.265, "b": 7.574, "c": 15.265}, "sites": [["Na", "2a", 0, 0, 0], ["Na", "8l", 0, 0.2309, 0.3239], ["Ce", "2d", 0.5, 0, 0.5], ["S", "4h", 0, 0.2531, 0.5], ["S", "4j", 0.5, 0, 0.3055]], "relaxed_in": "r²SCAN+rVV10", "starting_structure": "a calculated one from the Alexandria database"}, "values": {"filled_shells": {"Ce 5d": {"electrons_per_atom": 1.7, "centre_eV": null, "lower_mark_eV": null, "upper_mark_eV": -2.6}, "Ce 4f": {"electrons_per_atom": 1.2, "centre_eV": -0.29, "lower_mark_eV": -2.4, "upper_mark_eV": 0.0}, "S 3p": {"electrons_per_atom": 5.1, "centre_eV": -2.85, "lower_mark_eV": -3.8, "upper_mark_eV": -2.1}}, "shares_within_0.3_eV_of_the_valence_band_top_percent": {"Ce 4f": 99}, "shares_within_0.3_eV_of_the_conduction_band_bottom_percent": {"Ce 4f": 91, "S 3p": 3, "Ce 5d": 3, "the rest": 4}, "shares_of_the_highest_filled_state_percent": {"Ce 4f": 100}, "shares_of_the_lowest_empty_state_percent": {"Ce 4f": 90, "Ce 5d": 6, "the rest": 4}, "other_spins_edge_below_the_valence_band_top_eV": 1.74, "other_spins_edge_above_the_conduction_band_bottom_eV": 0.18, "top_and_bottom_have_opposite_spins": false}, "ground_state": {"method": "r²SCAN+rVV10", "program": "our DFT code", "energy_above_hull_meV_per_atom": 51, "magnetic_order": "ferromagnetic", "kind_of_order_is_decided_in_this_method": false}, "notes_on_the_results": {"notes": ["Part of Ce 5d lies far down, among the s bands, which pull its lower mark down to −12.5 eV, and can pull its centre too, which comes out at −4.29 eV, so neither is given as a value.", "The remaining notes are on the crystal's structure and ground state.", "The magnetic order is undecided, since the lowest states are too close to rank with confidence.", "The gap depends on the order: in r²SCAN+rVV10 and on the same k-points, another state, with opposed spins and no net moment, has a gap that is 0.08 eV wider.", "Beside the open 4f shell of trivalent Ce, the gap in r²SCAN+rVV10 usually opens at the 4f levels, and one of this size was typically a third of HSE06's in our tests."]}, "run_times": {"this_property": ["Our DFT code, r²SCAN+rVV10 single point with density of states (10 atoms, 7×7×7 k-mesh, 14×14×14 k-mesh for the density of states, spin-polarised): 2.7 min on 16 vCPUs (Intel Xeon)."]}}